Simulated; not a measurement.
{"formula": "LaGa2Al2", "space_group": "I4/mmm", "property": "orbital make-up of the electronic states", "method": {"name": "r²SCAN, with Löwdin's projections of the states", "program": "our DFT code", "known_error": "In our tests on 61 crystals, our DFT code and VASP agreed within 0.05 eV on a centre and 1 point on a share nine times in ten, but another choice of orbitals often changes a share by 10 to 60% of itself, and typically moves a centre by 0.1 eV, or by 0.3 for an early metal's d and 0.7 for a metal's p."}, "notes": ["Our DFT code projects the states on free atoms' orbitals, made orthogonal by Löwdin's method, and our own script averages over energy, so counts and shares are approximate.", "A shell's centre is the mean energy of the middle 80% of its filled states, over all its element's atoms, and its marks are the means around their 10% and 90% points. Its count includes its share of the bonds, so a formally empty shell has one too.", "Energies are from the Fermi level, and states are counted down to −12 eV, or −17 for La 5d, Ga 4s, Ga 4p and Al 3p. A shell may have gaps between its marks, so its centre is a mean and needn't be a level. Weight in a distant band can pull a mark far out, and the centre too.", "Densities of states are of both spins, and are converged to about 5%, except beside narrow peaks and in dips. Those at the Fermi level are averaged over about 0.1 eV, so beside a steep edge they take in its tail.", "The rest of the states lies in shells that aren't named, such as most elements' outer s, or in no orbital, as between the atoms. Most metals' empty p shells aren't projected on, so their neighbours' counts and shares take in part of that weight.", "The d shell of La is wide enough to take in part of the neighbours' states, so its weight in the filled states and at the Fermi level can be too high.", "The f shell of La is empty in the free atom, so its count is mixed in from other states, and its weight in the filled states and at the Fermi level depends much on the projection."], "values": {"filled_shells": {"La 5d": {"electrons_per_atom": 2.2, "centre_eV": -2.47, "lower_mark_eV": -7.1, "upper_mark_eV": -0.3}, "La 4f": {"electrons_per_atom": 0.2, "centre_eV": -1.4, "lower_mark_eV": -4.7, "upper_mark_eV": -0.1}, "Ga 4s": {"electrons_per_atom": 1.0, "centre_eV": -7.02, "lower_mark_eV": -9.6, "upper_mark_eV": -2.1}, "Ga 4p": {"electrons_per_atom": 2.2, "centre_eV": -3.32, "lower_mark_eV": -7.0, "upper_mark_eV": -0.9}, "Al 3p": {"electrons_per_atom": 1.9, "centre_eV": -4.04, "lower_mark_eV": -8.6, "upper_mark_eV": -1.2}}, "states_at_the_fermi_level_per_eV_per_atom": 0.45, "mean_states_per_eV_per_atom_in_ranges_from_the_fermi_level": {"−1.5 to 0 eV": 0.33, "−0.3 to 0 eV": 0.54, "0 to 0.3 eV": 0.38, "0 to 1.5 eV": 0.52}, "shares_at_the_fermi_level_percent": {"La 5d": 31, "Ga 4p": 28, "Al 3p": 14, "Ga 4s": 10, "La 4f": 7, "the rest": 10}, "states_at_the_fermi_level_per_eV_per_atom_of_its_element": {"La 5d": 0.7, "La 4f": 0.16, "Ga 4s": 0.11, "Ga 4p": 0.31, "Al 3p": 0.16}}, "structure": {"cell": {"a": 4.265, "c": 11.143}, "sites": [["La", "2a", 0, 0, 0], ["Ga", "4e", 0, 0, 0.386], ["Al", "4d", 0, 0.5, 0.25]], "relaxed_in": "r²SCAN", "starting_structure": "a calculated one from the Materials Project"}, "ground_state": {"method": "r²SCAN", "program": "our DFT code", "energy_above_hull_meV_per_atom": 0, "magnetic_order": "none"}, "notes_on_the_results": {"notes": ["Within 1.5 eV of the Fermi level the density of states, per eV and atom and averaged over about 0.1 eV, is highest (0.92) at the upper end of that range. Within 1.5 eV of the Fermi level it is lowest (0.17) at −0.95 eV."]}, "run_times": {"this_property": ["Our DFT code, r²SCAN single point with density of states (5 atoms, 9×9×9 k-mesh, 17×17×17 k-mesh for the density of states): 33 s on 4 vCPUs (Intel Xeon)."]}}